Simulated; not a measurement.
{"formula": "BiCuS2", "space_group": "Pnma", "property": "lattice thermal conductivity", "of": {"temperature_K": 300}, "method": {"name": "the phonons' Boltzmann equation with three-phonon, four-phonon and isotope scattering, and wave-like tunnelling between branches, on forces from r²SCAN+rVV10", "program": "The DFT code, phono3py 4.13 and FourPhonon 1.3, with our own scripts for the force constants", "known_error": "In our test of r²SCAN near 300 K on 44 crystals that are bonded in three dimensions, it lay typically 13% above single crystals' measured values and 50% above polycrystals', and one in ten was off by a factor of 2."}, "notes": ["The conductivity is a mean over directions, for the perfect lattice as it is at 0 K, whether or not that survives to this temperature.", "The force constants were fitted to the forces in 86 randomly displaced supercells, with Born charges found by perturbation theory with r²SCAN.", "The strongest bonds set the cubic forces' share, which says little of a loosely held atom.", "The carriers' medians are weighted by the heat that each mode carries, and that of the free path needn't be the product of the other two. These medians follow whichever modes still carry the heat, so more scattering can raise them.", "The carriers' speed along a direction is only its part that way, and the figures that name no direction are of the mean.", "Branches are counted from the lowest at each wavevector.", "The phonons' mesh has 405 wavevectors, and a listed mode's share of the heat is that of all its equivalent wavevectors together. The modes nearest Γ also stand for the longer waves that the mesh misses, so their shares, and those of the lowest frequencies, depend on the mesh. The four-phonon rates are sampled at random, so the lifetime and share of a mode that is scattered mostly that way can be far off.", "Tunnelling between branches is in the conductivity, and is left out of the shares of the heat and of the medians.", "The grains' walls are taken to scatter every phonon. The values by axis within one grain have the bulk crystal's tunnelling.", "Wavevectors q are in the reciprocal axes of the conventional cell.", "The vibrations are calculated without spin–orbit coupling, which can shift them with such heavy atoms.", "The remaining notes are on the crystal's structure and ground state.", "r²SCAN+rVV10 puts Cu's and Ag's filled d levels too high, so such a compound's gap is typically 0.6 to 1.1 eV too narrow, and can close.", "With spin–orbit coupling a gap in r²SCAN+rVV10 is usually too narrow, so it needn't be nearer the real one than the gap without."], "values": {"conductivity_W_per_m_K": 2.9, "conductivity_by_axis_W_per_m_K": {"a": 2.7, "b": 4.3, "c": 1.8}, "isotopically_pure_conductivity_W_per_m_K": 2.9, "conductivity_in_100_nm_grains_W_per_m_K": 1.7, "conductivity_by_axis_within_one_100_nm_grain_W_per_m_K": {"a": 1.5, "b": 2.6, "c": 0.98}, "frequency_below_which_heat_is_carried_in_100_nm_grains_cm-1": {"50%": 39, "90%": 76}, "percent_of_heat_by_the_lowest_three_branches_in_100_nm_grains": 49, "lattice_thermal_diffusivity_mm2_per_s": 1.6, "isochoric_heat_capacity_MJ_per_m3_K": 1.79, "heat_carriers": {"median_free_path_nm": 68, "median_speed_km_per_s": 1.6, "median_lifetime_ps": 36, "percent_of_heat_capacity_that_carries_half_the_heat": 0.62}, "heat_carriers_along_the_best_direction": {"median_speed_km_per_s": 1.3, "median_lifetime_ps": 31, "percent_of_heat_capacity_that_carries_half_the_heat": 0.69}, "heat_carriers_along_the_worst_direction": {"median_speed_km_per_s": 1.2, "median_lifetime_ps": 47, "percent_of_heat_capacity_that_carries_half_the_heat": 0.21}, "frequency_below_which_heat_is_carried_cm-1": {"50%": 30, "90%": 58}, "percent_of_heat_by_frequency_cm-1": {"0 to 20": 27, "20 to 30": 21, "30 to 40": 21, "40 to 50": 16, "50 to 60": 5, "60 to 70": 3, "70 to 80": 2, "80 to 90": 1, "over 90": 4}, "percent_of_heat_by_branch": {"1": 24, "2": 27, "3": 13, "4": 7, "5": 7, "6": 4, "7 to 48": 18}, "modes_that_carry_the_most_heat": [{"branch": 2, "at": "q = (1/9, 1/15, 0)", "equivalent_wavevectors": 4, "frequency_cm-1": 19, "speed_km_per_s": 2.1, "lifetime_ps": 120, "percent_of_heat": 3.5}, {"branch": 1, "at": "q = (0, 1/15, 0)", "equivalent_wavevectors": 2, "frequency_cm-1": 12, "speed_km_per_s": 2.0, "lifetime_ps": 280, "percent_of_heat": 3.4}, {"branch": 3, "at": "q = (0, 1/15, 0)", "equivalent_wavevectors": 2, "frequency_cm-1": 23, "speed_km_per_s": 3.8, "lifetime_ps": 72, "percent_of_heat": 3.3}, {"branch": 2, "at": "q = (0, 1/15, 0)", "equivalent_wavevectors": 2, "frequency_cm-1": 12, "speed_km_per_s": 2.1, "lifetime_ps": 180, "percent_of_heat": 2.6}, {"branch": 2, "at": "q = (1/9, 0, 0)", "equivalent_wavevectors": 2, "frequency_cm-1": 11, "speed_km_per_s": 1.8, "lifetime_ps": 230, "percent_of_heat": 2.6}, {"branch": 3, "at": "q = (1/9, 1/15, 0)", "equivalent_wavevectors": 4, "frequency_cm-1": 31, "speed_km_per_s": 3.3, "lifetime_ps": 37, "percent_of_heat": 2.4}, {"branch": 2, "at": "q = (1/9, 0, 1/3)", "equivalent_wavevectors": 4, "frequency_cm-1": 19, "speed_km_per_s": 1.9, "lifetime_ps": 94, "percent_of_heat": 2.4}, {"branch": 2, "at": "q = (1/9, 1/15, 1/3)", "equivalent_wavevectors": 8, "frequency_cm-1": 23, "speed_km_per_s": 1.8, "lifetime_ps": 57, "percent_of_heat": 2.3}], "heat_capacity_weighted_anharmonic_linewidth_percent_of_frequency": 3.7, "cubic_forces_at_classical_thermal_displacements_percent_of_harmonic": 22, "four_phonon_percent_of_heat_carrying_phonons_scattering": 16, "tunnelling_percent_of_conductivity": 4}, "structure": {"cell": {"a": 6.18, "b": 3.891, "c": 14.362}, "sites": [["Bi", "4c", 0.2323, 0.25, 0.0623], ["Cu", "4c", 0.2443, 0.25, 0.8285], ["S", "4c", 0.1389, 0.25, 0.4011], ["S", "4c", 0.377, 0.25, 0.6804]], "relaxed_in": "r²SCAN+rVV10", "starting_structure": "a measured one from the Crystallography Open Database"}, "measured": ["The measured thermal conductivity of the lattice is 0.5 W/(m K), at 300 K (quoted by Skoug, thesis, 2011).", "Defects scatter too, so a real sample's value tends to lie below a perfect crystal's."], "ground_state": {"method": "r²SCAN+rVV10", "program": "dft", "energy_above_hull_meV_per_atom": 0, "magnetic_order": "none"}, "notes_on_the_results": {"notes": ["The conductivity would be 22% higher without four-phonon scattering, and 1% lower in the relaxation-time approximation.", "Our own correction for the longest sound waves, which phono3py's mesh samples poorly, gives 15% of the conductivity.", "Tunnelling isn't calculated again for the mean values without four-phonon scattering, with one isotope of each element and in grains, but is held at 0.10 W/(m K).", "By the fitted force constants, the lowest optical mode at Γ is 26 cm⁻¹, moving the atoms mostly along b, with 87% of its kinetic energy on Bi; and the lowest mode of the waves that double the cell, at q = (0, 0, 1/2), is 20 cm⁻¹, moving the atoms mostly along b, with 76% of its kinetic energy on Bi, 13% on S and 10% on Cu. Under 40 cm⁻¹ the fit can be off by tens of cm⁻¹, and can hide a weak instability.", "A separate calculation of its harmonic spectrum, by frozen waves, found no imaginary mode at its own wavevectors."]}, "run_times": {"this_property": ["Drawing of randomly displaced supercells: 2 s on 4 vCPUs (AMD EPYC).", "r²SCAN+rVV10 single point, 90 runs: from 10 s (48 atoms, 5 k-points) to 53 s (80 atoms, 16 k-points) on 16 vCPUs, summing to 36 min.", "r²SCAN DFPT permittivity and Born charges with their ground state (16 atoms, 80 k-points, 288-point k-mesh for the density and further k-points of its own for the field's response): 3.4 min on 16 vCPUs (AMD EPYC).", "phono3py and FourPhonon, phonon Boltzmann transport with three-phonon scattering and randomly sampled four-phonon processes, after a fit of force constants to given forces (16 atoms, 405 three-phonon q-points): 3.5 min on 16 vCPUs (Intel Xeon).", "Together these used 12 vCPU-hours."]}}